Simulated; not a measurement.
{"formula": "CoAl", "space_group": "Pm-3m", "property": "vacancy", "of": {"defect": "Co vacancy", "charge": 0}, "method": {"name": "r²SCAN supercell, relaxed in a fixed cell", "program": "dft", "known_error": "In 25 pure metals the vacancy's energy was 0.3 eV from the measured one on average and up to 1.1 eV off; no alloy or metallic compound was checked, and of magnetic compounds only two oxides, whose O vacancies were 0.3 and 0.9 eV too high."}, "notes": ["It is in an antiferromagnetic supercell of 64 atoms that repeats every 9.8 Å.", "In the compound the chemical potential of Co is at most its element's, and wherever it is lower, the vacancy costs less by as much.", "The remaining notes are on the crystal's structure and ground state.", "r²SCAN can give a metal moments that are too large, or that the real one lacks, and can choose the wrong order."], "caution": "The crystal's structure or ground state is in some doubt; see the notes after the results.", "structure": {"cell": {"a": 2.834}, "sites": [["Co", "1a", 0, 0, 0], ["Al", "1b", 0.5, 0.5, 0.5]], "relaxed_in": "r²SCAN", "starting_structure": "a calculated one from the Materials Project"}, "values": {"formation_energy_with_its_atom_put_in_its_element_eV": 1.38, "the_same_with_no_atom_moved_eV": 1.54, "element_as": "ferromagnetic fcc Co (space group Fm-3m, lower in r²SCAN than its usual form)", "change_of_net_moment_muB": 0.6}, "ground_state": {"method": "r²SCAN", "program": "dft", "energy_above_hull_meV_per_atom": 0, "magnetic_order": "antiferromagnetic"}, "notes_on_the_results": {"notes": ["Relaxing moves the nearest atoms: 8 Al by 0.06 Å inwards on average; 6 Co by 0.04 Å outwards on average.", "A learned potential (PET-OMat) gave DFT its first guess, and found no other low minimum by pushing the atoms around this vacancy.", "The remaining notes are on the crystal's structure and ground state.", "In its magnetic order, a distortion strains the crystal by up to 1.7%, which is averaged out in the structure that is given."]}, "run_times": {"this_property": ["The learned potential PET-OMat, relaxations of a supercell with a vacancy (63 atoms, 1 defect position): 23 s on 16 vCPUs (Intel Xeon).", "r²SCAN relaxation in a fixed cell, 2 runs (3×3×3 k-mesh, spin-polarised): 5.3 min (64 atoms, 4 steps) and 8.1 min (63 atoms, 3 steps) on 16 vCPUs.", "r²SCAN single point, 2 runs (4 atoms, spin-polarised): 12 s (432 k-points) and 28 s (3,072 k-points) on 4 vCPUs (AMD EPYC).", "r²SCAN single point (63 atoms, 3×3×3 k-mesh, spin-polarised): 7.7 min on 16 vCPUs (AMD EPYC).", "r²SCAN single point (63 atoms, 192 k-points, spin-polarised): 47 min on 32 vCPUs (Intel Xeon).", "Together these used 31 vCPU-hours.", "Its runs, timed or not, include those on the perfect crystal, but not any shared ones behind its element's energy."]}}